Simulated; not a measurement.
{"formula": "Ag2HgGeS4", "space_group": "Pc", "property": "point defect", "of": {"defect": "Sb on Ge's site"}, "method": {"name": "r²SCAN supercell at one k-point, searched from several starting structures in PBEsol, corrected for its size, and set against HSE06's band edges", "program": "VASP 6.6.1, with our DFT code for the band edges and the permittivity, and pydefect 0.10.1 for the correction", "known_error": "Twenty donors' levels were 0.15 eV from measured ones on average, but the seven deeper than 0.1 eV were 0.4 off and the worst 1.4; formation energies were 0.5 eV off for Schottky and Frenkel pairs, nearly all in halides, and a like calculation of neutral oxygen vacancies was 0.8 eV off."}, "notes": ["Charges from +1 to −1 were calculated, in a supercell of 48 atoms whose images lie 9.6 Å apart. There, at one mean-value k-point, away from Γ, VASP relaxed nine defect structures with PBEsol, and then, with r²SCAN, the best at each charge that the defect held. A relaxation stops, often at its first step in the second functional, once it is predicted to gain under 4 meV more in the first or 8 meV in the second, and that gain is counted. One that runs out of steps may have up to 50 meV left. The size correction (after Kumagai and Oba) uses a static permittivity of 12.0 to 13.4 by axis.", "Only the nearest neighbours are listed, so longer bonds may be left out.", "The remaining notes are on the crystal's structure and ground state.", "r²SCAN puts Cu's and Ag's filled d levels too high, so such a compound's gap is typically 0.6 to 1.1 eV too narrow, and can close."], "caution": "Some of these results are doubtful; see the notes after them.", "structure": {"cell": {"a": 6.661, "b": 6.928, "c": 10.405, "beta": 129.46}, "sites": [["Ag", "2a", 0, 0.1512, 0], ["Ag", "2a", 0.2283, 0.317, 0.7537], ["Hg", "2a", 0.7211, 0.3116, 0.2383], ["Ge", "2a", 0.491, 0.1822, 0.4975], ["S", "2a", 0.1596, 0.1835, 0.5001], ["S", "2a", 0.3676, 0.3322, 0.267], ["S", "2a", 0.6081, 0.1179, 0.9922], ["S", "2a", 0.8278, 0.3295, 0.7285]], "relaxed_in": "r²SCAN", "starting_structure": "a calculated one from the Materials Project"}, "values": {"host_band_gap_eV": 1.54, "stable_charges": [1, -1], "further_charges_may_be_stable": true, "transition_levels": [{"charges": "+1/-1", "above_valence_band_eV": 1.18, "below_conduction_band_eV": 0.35}], "formation_energy_with_fermi_level_at_valence_band_top_eV": {"+1": -0.37, "-1": 2.0}, "formation_energy_with_fermi_level_in_mid_gap_eV": 0.4, "growth_for_these_energies": {"favours_the_defect": "most", "chemical_potentials_from_elements_at_0_K_eV": {"Sb": -0.81, "Ge": -1.43}, "in_equilibrium_with": ["elemental S", "solid HgS from the Materials Project", "solid Ag₈GeS₆ from the Materials Project", "solid AgSbS₂ from the Materials Project"]}}, "ground_state": {"method": "r²SCAN", "program": "our DFT code", "energy_above_hull_meV_per_atom": 0, "magnetic_order": "none"}, "notes_on_the_results": {"notes": ["Aligned by the mean electrostatic potential, HSE06's valence-band top lies 0.44 eV below r²SCAN's, and its conduction-band bottom 0.23 eV above r²SCAN's, whose gap is 0.86 eV with the supercell's settings. These values leave out spin–orbit coupling, which narrows the ground state's gap by 0.02 eV. Unless it is said below, a deep level stays put while those edges move, so its depth changes by that edge's shift.", "The level (+1/−1) is where those two charges cross, but the charge 0 may be stable between them, since the search for a trapped electron found only one that has at most a quarter of its orbital on any one atom, and whose depth this method can't give. The charge of −1 may not be stable at all, since the state at a charge of 0 may lie lower.", "At a charge of +1, it has 4 S at 2.38 Å, where Ge had 4 S at 2.23 Å. At a charge of −1, it has 4 S at 2.49 to 2.66 Å, where Ge had 4 S at 2.23 Å, and lies 0.5 Å off the site, and one S atom has moved 1.0 Å off its site.", "These further numbers aren't settled. A state at a charge of 0 isn't counted, since a carrier might trap itself more deeply. If it is counted, then by r²SCAN's own states, at +1, 0 and −1, the metastable (+1/0) lies 0.22 eV below the conduction-band bottom. At a charge of 0 the search for a trapped electron found one that is bound by 0.25 eV, but only 18% of it lies on its leading atom. The distortion that traps the electron costs 0.44 eV, so that its light would peak at 0.85 eV.", "With the Fermi level less than 0.37 eV above the valence-band top its energy is below zero, so it would form until it had pushed the Fermi level back."]}, "run_times": {"this_property": ["Our DFT code, HSE06 single point with band energies (16 atoms, 54 k-points, bands at 1 k-point): 2.2 min on 32 vCPUs (AMD EPYC).", "Our DFT code, r²SCAN single point with band energies (16 atoms, 54 k-points, bands at 4 k-points): 20 s on 4 vCPUs (AMD EPYC 9R45).", "Our DFT code, r²SCAN DFPT Γ-point phonons, permittivity and Born charges with their ground state (16 atoms, 72 k-points, 294-point k-mesh for the density and further k-points of its own for the field's response): 9.4 min on 16 vCPUs (Intel Xeon).", "pydefect, finite-size charge corrections, 14 runs: 2 to 3 s each on 4 vCPUs (AMD EPYC), summing to 30 s.", "Its runs, timed or not, include those on the perfect crystal, and any on an element, but not those behind its hull of competing phases."]}}